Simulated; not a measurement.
{"formula": "CsTmZnTe3", "space_group": "Cmcm", "property": "relaxed structure and ground state", "method": {"name": "BLYP", "program": "our DFT code", "in_general": "The crystal is relaxed with density functional theory in our DFT code, a plane-wave PAW code, using BLYP, a GGA functional, with spin. DFT starts from a learned potential's guess (PET-MAD or PET-OMat) where that lies near the starting structure, and from the starting structure too where the guess goes far. A few collinear magnetic orders are tried wherever a moment survives, and the relaxation keeps the starting symmetry unless such an order lowers it. All this is at 0 K, for perfectly ordered crystals, without zero-point energy, spin–orbit coupling, a Hubbard U or long-range dispersion forces.", "caveats": ["Holding 4f in the core can leave false steps in formation energy against La and Lu, which keep it in the valence. We haven't measured them in BLYP. A frozen 4f shell overstates the lanthanides' contraction. In our r²SCAN tests against measured cells, insulators' volumes were typically 2% too large with Pr or Nd and 1 to 2% too small with Dy to Tm, against 0.5% too large with Y, La or Lu.", "Spin–orbit coupling, which is left out, may narrow this gap. In our tests on 257 tellurides, pooled over methods from PBE and r²SCAN to hybrids and G₀W₀, it took 0.2 eV off the gap in the median, and up to 0.6.", "Our PAW files hold the 4f electrons of Tm in the core, as those of a trivalent ion, so its 4f moments and levels are left out unless a method treats that shell by name."]}, "notes": ["Tm is calculated as trivalent, with its 4f electrons held in the core, so their moment and levels are left out. Its PAW file is pslibrary's, regenerated by Quantum ESPRESSO 7.5's atomic code with an added f projector that was set by agreement with VASP.", "Holding 4f in the core can leave false steps in formation energy against La and Lu, which keep it in the valence. We haven't measured them in BLYP. A frozen 4f shell overstates the lanthanides' contraction. In our r²SCAN tests against measured cells, insulators' volumes were typically 2% too large with Pr or Nd and 1 to 2% too small with Dy to Tm, against 0.5% too large with Y, La or Lu."], "values": {"volume_Å3_per_atom": 40.19, "density_g_per_cm3": 5.16, "formation_energy_eV_per_atom": -1.159, "band_gap_eV": 1.45, "least_direct_gap_eV": 1.45, "magnetic_order_without_4f_moments": "none"}, "structure": {"cell": {"a": 4.529, "b": 17.807, "c": 11.96}, "sites": [["Cs", "4c", 0, 0.2528, 0.25], ["Tm", "4a", 0, 0, 0], ["Zn", "4c", 0, 0.536, 0.25], ["Te", "4c", 0, 0.9421, 0.25], ["Te", "8f", 0, 0.3861, 0.5579]], "relaxed_in": "BLYP", "starting_structure": "a measured one from the Crystallography Open Database", "before_relaxation": {"space_group": "Cmcm", "cell": {"a": 4.347, "b": 16.712, "c": 11.516}, "sites": [["Cs", "4c", 0, 0.2551, 0.25], ["Tm", "4a", 0, 0, 0], ["Zn", "4c", 0, 0.5396, 0.25], ["Te", "4c", 0, 0.9411, 0.25], ["Te", "8f", 0, 0.3784, 0.5545]]}}, "measured": ["Measured at 153 K: a = 4.347 Å, b = 16.712 Å and c = 11.516 Å (Yao et al., Inorganic Chemistry, 2004; COD 4312037). The relaxed volume is 15.3% larger. In the measured cell, the relaxed fractional coordinates put every atom within 0.14 Å of its measured place."], "notes_on_the_results": {"notes": ["Relaxed CsTmZnTe₃: space group Cmcm, 12 atoms in the primitive cell, 40.19 Å³ per atom, 5.16 g/cm³", "Neighbours: Cs has 8 Te (6 at 4.06 and 2 at 4.38 Å). Tm has 6 Te (4 at 3.12 and 2 at 3.16 Å) [TmTe₆ octahedron, angles 87 to 93°]. Zn has 4 Te (2 at 2.68 and 2 at 2.81 Å) [ZnTe₄ tetrahedron, angles 107 to 118°]. Te1 has 2 Zn at 2.81 Å (107° apart), 2 Tm at 3.16 Å and 2 Cs at 4.06 Å. Te2 has 1 Zn at 2.68 Å, 2 Tm at 3.12 Å and 3 Cs (2 at 4.06 and 1 at 4.38 Å). The shortest Tm–Zn distance is 3.81 Å.", "Formation energy: −1.159 eV per atom, from bcc Cs (space group Im-3m), hcp Tm (space group P6_3/mmc), hcp Zn (space group P6_3/mmc) and trigonal Te (space group P3_121).", "Magnetism: no moments survive from a start with parallel spins. Tm's 4f moment is left out, since its 4f electrons are held in the core.", "Band gap (BLYP): 1.45 eV, direct, at Γ. Spin–orbit coupling, which is left out, may narrow this gap. In our tests on 257 tellurides, pooled over methods from PBE and r²SCAN to hybrids and G₀W₀, it took 0.2 eV off the gap in the median, and up to 0.6."]}, "run_times": {"this_calculation": ["Our DFT code, BLYP single point (12 atoms, 24 k-points, spin-polarised): 25 s on 4 vCPUs (Intel Xeon).", "Our DFT code, BLYP relaxation (12 atoms, 24 k-points, 12 steps): 2.0 min on 4 vCPUs (Intel Xeon).", "Our DFT code, BLYP relaxation (12 atoms, 96 k-points, 2 steps): 22 s on 16 vCPUs (Intel Xeon).", "Our DFT code, BLYP single point with band energies, 2 runs (12 atoms, 24 k-points): 11 s (bands at 4 k-points) and 34 s (bands at 48 k-points) on 4 vCPUs (Intel Xeon).", "Together these used 19 vCPU-minutes."]}}